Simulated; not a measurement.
{"formula": "Mn5Te8", "space_group": "C2/m", "property": "electric field gradients and quadrupole couplings", "method": {"name": "r²SCAN+rVV10", "program": "dft", "known_error": "In our tests on 74 crystals, none a known magnet or with a U, 83 quadrupole couplings lay typically 10% from the measured ones, but small ones can be far off, and in four salts with nearly degenerate d orbitals Fe's Mössbauer splittings were mostly 1.6 to 3 times too large."}, "notes": ["The gradients are for atoms at rest. Vzz is the tensor's principal value of largest size. A coupling is the size of eQVzz/h, for the isotope's tabulated quadrupole moment Q (Stone, IAEA, INDC(NDS)-0833, 2021). A site's number counts its element's sites in the structure's order.", "Spin–orbit coupling is left out, which can move the gradients at and beside Te. In our tests it moved some heavy elements' by next to nothing, and Bi's in Bi₂Se₃ by over half.", "The gradients are those of the magnetic state, whose order, uneven filling of the orbitals or slight distortion can give a site a gradient or an asymmetry that the structure's symmetry forbids. Where it makes a site's atoms differ, the largest is given. An NQR line leaves out the hyperfine field of that order, which would split it.", "The remaining notes are on the crystal's structure and ground state.", "r²SCAN+rVV10 can give a metal moments that are too large, or that the real one lacks, and can choose the wrong order.", "r²SCAN's large moments on Mn made several metals' volumes over 5% too large in our tests."], "caution": "Some of these results are doubtful; see the notes after them.", "values": {"sites": {"Mn1": {"Vzz_1e21_V_per_m2": 0.7, "asymmetry": 0.74, "Vzz_axis": "towards a neighbouring Te", "isotope": "55Mn", "quadrupole_coupling_size_MHz": 5.58, "highest_NQR_line_MHz": 1.54}, "Mn2": {"Vzz_1e21_V_per_m2": 0.78, "asymmetry": 0.19, "Vzz_axis": "towards a neighbouring Te", "isotope": "55Mn", "quadrupole_coupling_size_MHz": 6.19, "highest_NQR_line_MHz": 1.84}, "Mn3": {"Vzz_1e21_V_per_m2": -0.92, "asymmetry": 0.05, "Vzz_axis": "towards a neighbouring Te", "isotope": "55Mn", "quadrupole_coupling_size_MHz": 7.35, "highest_NQR_line_MHz": 2.2}, "Te1": {"Vzz_1e21_V_per_m2": 11.2, "asymmetry": 0.09}, "Te2": {"Vzz_1e21_V_per_m2": 4.31, "asymmetry": 0.41}, "Te3": {"Vzz_1e21_V_per_m2": 9.29, "asymmetry": 0.42}}}, "structure": {"cell": {"a": 12.175, "b": 8.019, "c": 9.164, "beta": 131.03}, "sites": [["Mn", "2a", 0, 0, 0], ["Mn", "4h", 0, 0.266, 0.5], ["Mn", "4i", 0.2653, 0, 0.0113], ["Te", "4i", 0.0294, 0, 0.3312], ["Te", "4i", 0.4488, 0, 0.6659], ["Te", "8j", 0.2071, 0.2495, 0.1711]], "relaxed_in": "r²SCAN+rVV10", "starting_structure": "a guess, made by putting other elements into another crystal's structure, and relaxing or resizing it with learned potentials"}, "ground_state": {"method": "r²SCAN+rVV10", "program": "dft", "energy_above_hull_meV_per_atom": 10, "magnetic_order": "ferromagnetic"}, "notes_on_the_results": {"notes": ["At Mn1, a coarser mesh of k-points changes the gradient by 13%.", "At Mn2, a coarser mesh of k-points changes the gradient by 7%.", "By Löwdin's projections, Mn1's d orbitals hold 5.47 electrons, and dxy + dx²−y² − (dxz + dyz)/2 − dz² is +0.01, with z along the axis of Vzz; Mn2's d orbitals hold 5.45 electrons, and dxy + dx²−y² − (dxz + dyz)/2 − dz² is +0.01, with z along the axis of Vzz; Mn3's d orbitals hold 5.45 electrons, and dxy + dx²−y² − (dxz + dyz)/2 − dz² is 0.00, with z along the axis of Vzz. These counts move charge from anions to cations, so they compare only between sites with like neighbours, and to about 0.03 electron. A positive imbalance makes Vzz more positive, but uneven p orbitals, which aren't counted, often outweigh it.", "At Te1, Te2 and Te3, a coarser mesh of k-points may change the gradient by up to a quarter, or by 0.04 × 10²¹ V/m² where it is small."]}, "run_times": {"this_property": ["r²SCAN+rVV10 single point with electric field gradients, 2 runs (13 atoms, spin-polarised): 72 s (256 k-points) and 1.7 min (576 k-points) on 16 vCPUs.", "r²SCAN+rVV10 single point (13 atoms, 256 k-points, spin-polarised): 73 s on 16 vCPUs (AMD EPYC).", "Together these used 66 vCPU-minutes."]}}